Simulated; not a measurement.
{"step": "Sc(Me-amd)Cp2* → ScCp2* + Me-amd*", "covered_by": "Al*, 31 in the cell, or 15.3 a nm²", "abbreviations": {"Me-amd": "N,N'-dimethylacetamidinate, C4H9N2", "Cp": "cyclopentadienyl, C5H5"}, "face": "Al₃Sc(111)", "about": "Part of a network of reactions for the thermal atomic layer deposition of Al3Sc on itself. The slab was cut from the crystal at rev-vdW-DF2's lattice (a = 4.094 Å), and is 7.3 Å thick, with its lowest 50% of atoms held and Al and Sc outermost. In rev-vdW-DF2 it had the lowest surface energy of 9 endings of 5 low-index faces that aren't polar, each in its smallest cell, at chemical potentials midway between those of the film's equilibria with its two neighbouring solids. In rev-vdW-DF2's tests of this slab with Cl, CO and an adatom, a finer k-mesh than the energies' moved an energy of adsorption by up to 0.03 eV (2.3%), a wider cell (where the site was the same) by 0.04 eV (2.8%), and more held layers by 0.11 eV (7.6%), where the percentages are of those energies' mean size.", "method": "Plane-wave PAW DFT in our DFT code. rev-vdW-DF2 made the structures and vibrations, from starts that learned potentials proposed, and r²SCAN+rVV10, optB88-vdW and RPBE are single points on those structures. optB88-vdW is close kin to rev-vdW-DF2, so their agreement shows little. RPBE has no dispersion, so it binds large fragments too weakly, to the slab and to each other. A star marks what is adsorbed. Energies are electronic, with no zero-point energy unless they say so. PET-MAD ran with D3 dispersion. The slab is Al84Sc28, with its lowest 56 atoms held, in a cell of 2.03 nm² by 32.5 Å, with a dipole correction. Its k-mesh is 2×2 shifted for structures and 2×2 shifted for energies, which are extrapolated from a Gaussian smearing of 0.2 eV. Each energy had a search for lower electronic states. rev-vdW-DF2's also tested for a magnet, and the other methods have spin only where it found one. In a bond or a structure the slab's atoms are marked (s) and the layer's (l), and z is from the slab's highest atom under the layer alone. Atoms count as bonded within 1.22 times the sum of their covalent radii plus 0.1 Å, and hollows of different stacking aren't told apart. Wavenumbers are with the slab held still, so by the reduced mass the stretch of a bond to one of its atoms is too low, by up to about half where that atom is much the lighter. The layer is held still too, so the stretch of a heavy atom's bond to one of its light atoms can be several times too low. The layer serves as the surface. Its atoms stay near their places in the lowest arrangement found in which all touch the slab, and none of the slab's moves by over about 1.8 Å. Each energy is taken against that layer alone. Whatever the equation names is added to the whole layer. Whether such a layer would form, or last at a process's temperature, isn't tested here. Each reactant and product is at its lowest found, in a cell of its own with the whole layer. But Sc(Me-amd)Cp2* was sought by landing the free molecule, so a lower form may lie behind a barrier. A path may pass through such a form, and the values still count from the given one.", "the_layer_alone_in_rev-vdW-DF2": {"copies_by_their_bonds": {"Al to 2 Al and 1 Sc": 12, "Al to 2 Al": 6, "Al to 1 Al": 6, "Al to 1 Al and 1 Sc": 6, "Al to 1 Sc": 1}, "contacts_of_bonding_length_between_copies": {"Al–Al": 93}}, "search": "The learned potential PET-MAD began 64 scans, and refined the lowest. DFT tried 2 of its lowest paths, and a lower one may exist. Moves between sites are taken to be faster than the step.", "known_errors": ["Against 15 barriers of small molecules on Ru, Rh, Ir and NiAl, derived from measurements (three are those of functionals that match molecular beams, one of them RPBE), the mean absolute error was 0.41 eV (46% of the mean size) in rev-vdW-DF2, 0.50 (55%) in r²SCAN+rVV10, 0.35 (39%) in optB88-vdW and 0.16 (18%) in RPBE. On average rev-vdW-DF2 put the 7 from the gas 0.56 eV (77%) too low, the 5 splittings on the surface 0.29 eV (31%) too low and the 3 recombinations 0.28 eV (22%) too high. In rev-vdW-DF2, 29 differences between them of over 0.2 eV (0.87 on average) were 58% off, and 86% had the right sign. So rev-vdW-DF2 missed our pass mark (0.2 eV and 25%, with differences under 50% off and 85% right in sign). RPBE met it. Trends between faces are barely tested. No measured case had a halogen, a precursor or a large ligand, or was on Mo or a silicide.", "In all 26 whole reactions that were checked against tabulated enthalpies (of metal halides, carbonyls and RuO₄), all four methods put the way from the gaseous precursor to the film too far uphill, by a mean 1.6 to 1.9 eV a molecule (47% to 57% of the mean size). Their spread doesn't show this error, and how it's shared among the steps is unknown.", "That check is of clean faces. Among spectators only two values were checked, water's binding among O on Ru and CO's barrier to burning among O on Rh (with 0.44 of a layer, against the measured 0.5), and the mean absolute error was 0.18 eV (20% of the mean size) in rev-vdW-DF2, 0.33 (37%) in r²SCAN+rVV10, 0.18 (21%) in optB88-vdW and 0.27 (30%) in RPBE. These are too few for a pass.", "A lower arrangement may exist. A fragment that is no step's reactant has seldom had such a start.", "It found one for 1 of the 2 that had none.", "In 14 random cases with no spin in the narrower cells, VASP's r²SCAN+rVV10 gave the saddles' heights over their two ends within 0.008 eV of this program's on average (1.0% of their mean size), and 0.04 eV at worst."], "outcome": "On the lowest proposed path DFT couldn't converge this step's saddle, so the barrier is only an estimate, which may be too high or too low. The top is no stationary point: DFT relaxed it with its reacting coordinates held where PET-MAD's path was highest, and with springs on any other bond within the adsorbate that was about to part. Its distances from the slab were held too, as a first relaxation slid away from that point or was otherwise unsound. ", "in_rev-vdW-DF2": {"apart": {"Sc(Me-amd)Cp2*": "C to 1 Al"}, "at_the_top": {"bonds_to_the_slab_Å": {"N6–Al(l)": [1.9], "C17–Al(l)": [2.05]}, "own_bonds_Å": {"C2–N6": 1.47, "N6–C7": 1.37, "C7–C8": 1.51, "C7–N12": 1.31, "N12–C13": 1.45, "Sc1–C17": 2.28, "Sc1–H18": 2.17, "Sc1–C19": 2.28, "C17–C19": 1.51, "Sc1–C21": 2.46, "C19–C21": 1.42, "Sc1–C23": 2.46, "C21–C23": 1.41, "Sc1–C25": 2.31, "C17–C25": 1.49, "C23–C25": 1.42, "Sc1–C27": 2.4, "Sc1–C29": 2.42, "C27–C29": 1.42, "Sc1–C31": 2.44, "C29–C31": 1.42, "Sc1–C33": 2.44, "C31–C33": 1.42, "Sc1–C35": 2.41, "C27–C35": 1.43, "C33–C35": 1.43}, "bader_charge_e": "not given, as its basins were doubtful", "work_function_eV": {"the_layer_alone": 4.22, "with_it": 3.26}}}, "notes": ["Sc(Me-amd)Cp2* is taken as it lands from the gas, with no full bond from its Sc to the slab. A form with one may be much lower, and may be the one in which it lands on another face.", "The clean face's top is no saddle.", "The two faces' tops are bound in unlike ways, so their difference includes a change of path.", "In RPBE the reactant lies above the free molecule at this structure, so barriers and rates from that state mean little there."], "doubts": ["Some of these results are doubtful; see the notes after them."], "notes_on_the_results": {"doubts": ["Sc(Me-amd)Cp2* moves distant atoms of the slab or the layer by up to 0.84 Å, so its energy may include a change of the face itself.", "The top moves distant atoms of the slab or the layer by up to 0.64 Å, so its energy may include a change of the face itself."]}, "run_times": ["a search for a fragment's layers with the learned potential PET-MAD (147 atoms): 6,110 s on 16 vCPUs (AMD EPYC).", "anneals by molecular dynamics, and relaxations with a learned potential, and not DFT, 2 runs (143 to 144 atoms): 109 to 143 s each on one shared H100.", "relaxations with a learned potential, and not DFT, 2 runs (143 to 144 atoms): 2 s each on one shared H100.", "rev-vdW-DF2 relaxation of a slab in our DFT code, 8 runs (143 to 144 atoms): 79 to 552 s each on 16 vCPUs (AMD EPYC, Intel Xeon).", "rev-vdW-DF2 single point on a slab in our DFT code, with a search for lower electronic states, 4 runs (143 to 179 atoms): 164 to 424 s each on 16 vCPUs (AMD EPYC, Intel Xeon).", "a search for a fragment's poses with the learned potential PET-MAD (179 atoms): 3,033 s on 16 vCPUs (AMD EPYC).", "a search for a step's saddles with the learned potential PET-MAD (179 atoms): 9,812 s on 16 vCPUs (Intel Xeon).", "rev-vdW-DF2 search for a saddle and its ends in our DFT code, with the learned potential PET-MAD choosing the steps (179 atoms): 40,873 s on 16 vCPUs (Intel Xeon).", "r²SCAN+rVV10 single point on a slab in our DFT code, with a search for lower electronic states, 2 runs (143 to 179 atoms): 171 to 329 s each on 16 vCPUs (AMD EPYC, Intel Xeon).", "optB88-vdW single point on a slab in our DFT code, with a search for lower electronic states, 2 runs (143 to 179 atoms): 69 to 134 s each on 16 vCPUs (AMD EPYC, Intel Xeon).", "RPBE single point on a slab in our DFT code, with a search for lower electronic states, 2 runs (143 to 179 atoms): 57 to 63 s each on 16 vCPUs (AMD EPYC, Intel Xeon).", "rev-vdW-DF2 relaxation of a held top in our DFT code, with the learned potential PET-MAD choosing the steps (179 atoms): 668 s on 16 vCPUs (Intel Xeon).", "rev-vdW-DF2 force constants of an adsorbate by finite differences in our DFT code, 6 runs (179 atoms): 2,080 to 4,115 s each on 16 vCPUs (AMD EPYC, Intel Xeon)."]}